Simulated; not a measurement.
{"title": "The residual resistivity of Cu (fcc) with W on sites of Cu, 5.8 for each 100 of all its sites", "composition, at.%": {"Cu": 94.2, "W": 5.8}, "the perfect crystal": "Cu (fcc), Fm-3m (225)", "series": ["The residual resistivity of Cu (fcc) with W on sites of Cu", "The residual resistivity of Cu (fcc) with defects, about 6 for each 100 of all the crystal's sites", "The residual resistivity of metals with W on sites of the host, about 6 for each 100 of all the crystal's sites"], "method": "The Kubo–Greenwood formula, summed by our own script on the levels and velocities of plane-wave PAW DFT in VASP 6.6.1, in r²SCAN, PBEsol and LDA, all on structures that PBEsol relaxed at 400 eV on 2×2×2 k-points. Each method has one self-consistent run on each cell, on 8 other inequivalent k-points, at 400 eV, with a Gaussian smearing of 0.1 eV and the PBE PAW datasets Cu and W. The runs have no spin, and no moments were tried. A periodic cell conducts perfectly by itself, so each one's conductivity, as a mean over directions, was summed with an added scattering rate η of 0.1 to 0.5 eV (a Lorentzian's half width), and fitted to 1/(ρ + aη) + cη. The result is the cells' mean ρ, and the extrapolation is our own. The atoms are at rest, so it leaves out phonons, as well as grain boundaries, surfaces, spin–orbit coupling and localisation beyond the cell.", "structures found by": "Three supercells of different shapes each had 208 Cu sites. In each, 12 random Cu atoms were replaced by W. Each cell was shaken and relaxed on the learned potential PET-MAD, and PBEsol then relaxed its atoms and its cell. The disorder is frozen in, and wasn't annealed. We didn't calculate whether the crystal would hold so much, or would hold it in this form, so a real film may instead have other defects, clusters or a second phase.", "our tests": "We compared about 680 of our results with about 3 defects for each 100 sites, in PBEsol, with the dilute limit by another method and program, which they needn't match exactly. In hosts with ample carriers, about 530 defects with no spin gave a median of 0.99 times that limit, with four fifths between 0.78 and 1.22 times, and all between 0.3 and 2.5. Another 70 weak scatterers, whose limit is under 5 µΩ·cm, gave 0.8 to 2.3 times, and 34 that were run with spin 0.2 to 1.9. In semimetals and other hosts with few carriers, 46 gave 0.1 to 3.3 times. That leaves out the cases that we call unresolved and ten whose guests lay in another place, and no larger amount was compared. The functionals share these errors, so their spread is no bound on them.", "lab check": "This method narrowly passed its lab check on crystals. r²SCAN (or PBEsol, for three with moments) was off by a factor of 1.32 on average, where our limit for passing is 1.35, against the measured residual resistivities of 21 crystals with 2 to 26% of vacancies or solutes. It gave 0.6 to 1.3 times the measured value, but 3.5 times for one nitride whose perfect crystal is unstable. It put in the right order all ten pairs that differ only in amount, and whose measured values differ by over 20%. None had interstitials or exchanged atoms, and none was of NiAl, TiN, Ru, Mo, Rh or Ir.", "results": {"r²SCAN": {"the residual resistivity, in µΩ·cm": 91.9, "the same from each cell alone, µΩ·cm": [108, 85.3, 82.0], "the same from η of 0.2 to 0.6 eV, µΩ·cm": 92.4, "the same for the perfect crystal, which should give zero, µΩ·cm": 0.0, "states at the Fermi level, per eV and atom": 0.38, "the perfect crystal's states there": 0.29}, "PBEsol": {"the residual resistivity, in µΩ·cm": 92.0, "the same from each cell alone, µΩ·cm": [108, 86.5, 81.9], "the same from η of 0.2 to 0.6 eV, µΩ·cm": 92.4, "the same for the perfect crystal, which should give zero, µΩ·cm": 0.0, "states at the Fermi level, per eV and atom": 0.41, "the perfect crystal's states there": 0.31}, "LDA": {"the residual resistivity, in µΩ·cm": 91.9, "the same from each cell alone, µΩ·cm": [108, 86.3, 81.6], "the same from η of 0.2 to 0.6 eV, µΩ·cm": 92.2, "the same for the perfect crystal, which should give zero, µΩ·cm": 0.0, "states at the Fermi level, per eV and atom": 0.41, "the perfect crystal's states there": 0.31}}, "the methods' range, as % of their mean": 0, "the resistivity over the number of defects for each 100 of all the sites, µΩ·cm": {"r²SCAN": 16, "PBEsol": 16, "LDA": 16}, "each element's rough share of the states at the Fermi level within the atoms' spheres, in r²SCAN, %": {"Cu": 74, "W": 26}, "the relaxed cells, in PBEsol": {"density, g/cm³": 10.1, "the perfect crystal's density, g/cm³": 9.37, "swelling over the perfect crystal with as many sites, % by volume (unsure by 0.5 points or more)": 3.2, "the largest principal strain of any cell against the perfect crystal, at equal volumes, % (unsure by up to 2 points)": 0.3, "rms move of the atoms from their sites, Å": 0.05, "shortest and typical distance from an atom of the first element to the nearest of the second, Å": {"W–W": [2.43, 3.21], "W–Cu": [2.53, 2.56], "Cu–Cu": [2.46, 2.5]}}, "the first cell": {"vectors, Å": [[3.593, -8.995, 8.982], [3.625, -7.186, -10.782], [12.59, 5.379, -0.024]], "atoms, Å": [["Cu", 16.21, -3.61, -8.99], ["Cu", 16.22, -5.4, -7.23], ["Cu", 16.22, -7.18, -5.45], ["Cu", 14.44, -10.8, -3.62], ["Cu", 16.24, -8.96, -3.66], ["Cu", 18.01, -7.19, -3.66], ["Cu", 14.45, -12.64, -1.85], ["Cu", 18.04, -8.97, -1.84], ["Cu", 10.86, -5.42, -9.01], ["Cu", 12.62, -3.63, -9.01], ["Cu", 14.43, -1.83, -8.97], ["Cu", 9.01, -8.96, -7.22], ["Cu", 10.84, -7.2, -7.22], ["Cu", 12.63, -5.44, -7.2], ["Cu", 14.39, -3.63, -7.22], ["Cu", 9.0, -10.79, -5.36], ["Cu", 10.77, -8.94, -5.34], ["Cu", 12.62, -7.21, -5.38], ["Cu", 14.41, -5.41, -5.42], ["Cu", 16.2, -3.63, -5.45], ["Cu", 8.98, -12.63, -3.59], ["Cu", 10.78, -10.81, -3.55], ["Cu", 12.6, -8.97, -3.58], ["Cu", 14.41, -7.2, -3.62], ["Cu", 16.2, -5.43, -3.64], ["Cu", 8.96, -14.43, -1.82], ["Cu", 10.79, -12.65, -1.84], ["Cu", 12.64, -10.8, -1.85], ["Cu", 14.44, -8.98, -1.84], ["Cu", 16.25, -7.2, -1.85], ["Cu", 14.41, -10.8, -0.05], ["Cu", 16.25, -8.99, 0.0], ["Cu", 18.02, -7.2, 0.0], ["Cu", 5.37, -7.2, -9.0], ["Cu", 7.19, -5.42, -9.06], ["Cu", 9.08, -3.67, -9.11], ["Cu", 5.42, -8.97, -7.19], ["Cu", 7.19, -7.14, -7.24], ["Cu", 9.05, -5.39, -7.24], ["Cu", 10.85, -3.63, -7.21], ["Cu", 12.59, -1.82, -7.23], ["Cu", 14.42, -0.01, -7.18], ["Cu", 5.43, -10.81, -5.45], ["Cu", 7.22, -8.99, -5.43], ["Cu", 10.86, -5.4, -5.41], ["Cu", 12.63, -3.61, -5.42], ["Cu", 14.39, -1.82, -5.44], ["Cu", 7.21, -10.83, -3.62], ["Cu", 8.97, -8.98, -3.57], ["Cu", 10.82, -7.14, -3.58], ["Cu", 12.63, -5.39, -3.61], ["Cu", 14.42, -3.61, -3.64], ["Cu", 7.18, -12.59, -1.83], ["Cu", 8.94, -10.8, -1.84], ["Cu", 10.79, -8.95, -1.85], ["Cu", 12.62, -7.15, -1.82], ["Cu", 14.43, -5.37, -1.84], ["Cu", 16.21, -3.62, -1.81], ["Cu", 7.16, -14.41, 0.0], ["Cu", 8.89, -12.66, -0.07], ["Cu", 12.63, -8.94, -0.07], ["Cu", 16.25, -5.37, -0.02], ["Cu", 14.42, -8.99, 1.79], ["Cu", 16.25, -7.18, 1.81], ["Cu", 3.6, -7.22, -7.17], ["Cu", 5.34, -5.43, -7.22], ["Cu", 5.42, -7.18, -5.41], ["Cu", 7.15, -5.39, -5.37], ["Cu", 9.06, -3.67, -5.33], ["Cu", 10.85, -1.83, -5.39], ["Cu", 12.59, -0.01, -5.43], ["Cu", 7.19, -7.17, -3.55], ["Cu", 9.0, -5.38, -3.54], ["Cu", 10.83, -3.63, -3.58], ["Cu", 12.61, -1.85, -3.61], ["Cu", 5.43, -10.81, -1.78], ["Cu", 7.22, -8.99, -1.77], ["Cu", 9.0, -7.17, -1.79], ["Cu", 10.82, -5.4, -1.79], ["Cu", 12.61, -3.62, -1.81], ["Cu", 14.41, -1.86, -1.82], ["Cu", 7.22, -10.79, 0.01], ["Cu", 8.97, -8.95, -0.01], ["Cu", 10.8, -7.2, -0.02], ["Cu", 12.59, -5.39, 0.0], ["Cu", 14.4, -3.63, 0.0], ["Cu", 7.2, -12.58, 1.8], ["Cu", 8.92, -10.74, 1.84], ["Cu", 10.75, -8.93, 1.83], ["Cu", 12.6, -7.21, 1.8], ["Cu", 14.41, -5.37, 1.81], ["Cu", 16.21, -3.61, 1.78], ["Cu", 12.61, -8.98, 3.61], ["Cu", 14.4, -7.19, 3.56], ["Cu", 16.21, -5.39, 3.57], ["Cu", 3.62, -5.39, -5.4], ["Cu", 5.34, -3.58, -5.35], ["Cu", 7.16, -1.77, -5.31], ["Cu", 3.61, -7.2, -3.63], ["Cu", 5.38, -5.4, -3.58], ["Cu", 7.19, -3.62, -3.61], ["Cu", 9.04, -1.81, -3.63], ["Cu", 10.84, -0.02, -3.63], ["Cu", 12.58, 1.83, -3.65], ["Cu", 5.4, -7.18, -1.78], ["Cu", 7.18, -5.36, -1.77], ["Cu", 9.03, -3.61, -1.79], ["Cu", 10.81, -1.83, -1.82], ["Cu", 12.56, -0.02, -1.81], ["Cu", 5.44, -8.98, 0.0], ["Cu", 7.18, -7.16, -0.02], ["Cu", 9.0, -5.41, -0.01], ["Cu", 10.8, -3.61, -0.02], ["Cu", 12.58, -1.85, -0.01], ["Cu", 5.43, -10.76, 1.79], ["Cu", 7.19, -8.95, 1.79], ["Cu", 8.98, -7.2, 1.77], ["Cu", 10.81, -5.42, 1.76], ["Cu", 12.59, -3.62, 1.79], ["Cu", 14.38, -1.86, 1.79], ["Cu", 7.17, -10.75, 3.6], ["Cu", 8.96, -8.94, 3.62], ["Cu", 10.81, -7.2, 3.59], ["Cu", 12.59, -5.42, 3.58], ["Cu", 14.38, -3.62, 3.6], ["Cu", 12.64, -7.21, 5.37], ["Cu", 14.39, -5.4, 5.35], ["Cu", 16.19, -3.62, 5.34], ["Cu", 5.43, -12.55, 3.58], ["Cu", 3.6, -3.56, -3.57], ["Cu", 5.36, -1.76, -3.6], ["Cu", 7.21, 0.04, -3.61], ["Cu", 3.63, -5.4, -1.79], ["Cu", 5.38, -3.59, -1.78], ["Cu", 9.05, 0.0, -1.83], ["Cu", 10.83, 1.79, -1.83], ["Cu", 12.59, 3.59, -1.83], ["Cu", 3.63, -7.23, 0.02], ["Cu", 5.38, -5.38, 0.01], ["Cu", 7.21, -3.61, 0.03], ["Cu", 9.04, -1.8, 0.01], ["Cu", 10.82, -0.01, -0.02], ["Cu", 12.59, 1.79, 0.0], ["Cu", 5.4, -7.19, 1.79], ["Cu", 7.19, -5.42, 1.78], ["Cu", 9.04, -3.61, 1.77], ["Cu", 10.83, -1.81, 1.78], ["Cu", 12.58, -0.02, 1.8], ["Cu", 5.4, -8.98, 3.58], ["Cu", 7.17, -7.19, 3.6], ["Cu", 9.04, -5.49, 3.55], ["Cu", 10.82, -3.63, 3.56], ["Cu", 12.59, -1.82, 3.58], ["Cu", 14.4, -0.03, 3.54], ["Cu", 5.39, -10.78, 5.39], ["Cu", 7.17, -8.98, 5.39], ["Cu", 8.98, -7.19, 5.41], ["Cu", 10.83, -5.45, 5.38], ["Cu", 12.58, -3.61, 5.36], ["Cu", 14.39, -1.8, 5.34], ["Cu", 10.82, -7.22, 7.16], ["Cu", 12.62, -5.43, 7.14], ["Cu", 14.41, -3.61, 7.1], ["Cu", 1.78, -3.55, -1.78], ["Cu", 3.59, -1.78, -1.79], ["Cu", 5.38, 0.01, -1.81], ["Cu", 3.59, -3.56, 0.0], ["Cu", 5.39, -1.77, 0.02], ["Cu", 7.23, 0.02, -0.02], ["Cu", 9.04, 1.78, -0.04], ["Cu", 10.82, 3.55, -0.02], ["Cu", 3.62, -5.4, 1.82], ["Cu", 5.37, -3.59, 1.77], ["Cu", 7.22, -1.77, 1.75], ["Cu", 9.04, 0.01, 1.76], ["Cu", 10.8, 1.78, 1.78], ["Cu", 3.59, -7.21, 3.59], ["Cu", 5.39, -5.42, 3.61], ["Cu", 9.06, -1.74, 3.53], ["Cu", 10.81, 0.0, 3.58], ["Cu", 5.36, -7.23, 5.39], ["Cu", 7.14, -5.49, 5.45], ["Cu", 10.81, -1.78, 5.37], ["Cu", 5.36, -9.01, 7.19], ["Cu", 7.15, -7.25, 7.2], ["Cu", 8.98, -5.46, 7.21], ["Cu", 1.78, -1.79, 0.02], ["Cu", 3.57, -0.03, -0.01], ["Cu", 5.4, 1.72, -0.03], ["Cu", 1.81, -3.57, 1.82], ["Cu", 3.58, -1.78, 1.81], ["Cu", 5.4, 0.0, 1.78], ["Cu", 3.62, -3.6, 3.58], ["Cu", 3.6, -5.41, 5.36], ["Cu", 3.58, -7.2, 7.16], ["Cu", 16.14, -3.63, 8.94], ["W", 16.26, -10.79, -1.85], ["W", 8.98, -7.14, -5.39], ["W", 10.77, -10.82, -0.01], ["W", 14.45, -7.16, -0.01], ["W", 12.55, -10.82, 1.79], ["W", 7.18, -3.59, -7.22], ["W", 5.43, -9.02, -3.6], ["W", 14.38, 0.01, -3.62], ["W", 14.41, -0.04, -0.02], ["W", 7.21, -1.8, -1.81], ["W", 7.23, -3.6, 3.63], ["W", 8.96, -3.63, 5.34]]}, "run_times": ["relaxations with the learned potential PET-MAD, and not DFT, 4 runs (208 atoms): 42 to 56 s each on 4 vCPUs (AMD EPYC).", "PBEsol relaxation, in VASP, 4 runs (208 atoms): 903 to 3,891 s each on 32 vCPUs (AMD EPYC, Intel Xeon).", "r²SCAN single point with optical matrix elements, in VASP, 6 runs (208 atoms): 2,275 to 5,727 s each on 32 vCPUs (AMD EPYC, Intel Xeon).", "PBEsol single point with optical matrix elements, in VASP, 6 runs (208 atoms): 2,152 to 4,341 s each on 32 vCPUs (AMD EPYC, Intel Xeon).", "LDA single point with optical matrix elements, in VASP, 6 runs (208 atoms): 2,284 to 5,423 s each on 32 vCPUs (AMD EPYC, Intel Xeon)."]}